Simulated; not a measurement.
{"formula": "Ta2Co3P", "space_group": "P6_3/mmc", "property": "magnetic ground state among collinear orders", "method": {"name": "r²SCAN", "program": "dft", "known_error": "On metals of V to Ni other than oxides and halides in our tests, it told rightly whether a magnet has a net moment or is an antiferromagnet in 82 of 96, made strong magnets' net moments 14% too large on average, and gave moments to 13 of 22 that have no magnetic order. Its competing phases and elements may have used any of our builds. Put on one zero, their energies agreed within 0.13 meV per atom in nine of ten, but about one magnetic run in fifty ended in another state."}, "notes": ["The moments are spins alone, and a site's is that within a sphere whose radius is about 0.4 of its atom's shortest bond.", "The values with spin–orbit coupling rest on a further run, with no atom moved and the spins started along c. All the others leave it out.", "The polarisation is averaged over about 0.1 eV.", "Moments that are too large can reverse the polarisation's sign, as they do in iron.", "r²SCAN puts the magnetic metals Cr, Fe and Co too low in energy beside many of their compounds, so one that has been made can seem unstable, most of all where that element is among its competing phases.", "In our tests r²SCAN made most magnetic metals' net moments too large, a few by over half. A weak moment can be several times too large, and even a large one may not be real."], "caution": "Some of these results are doubtful; see the notes after them.", "values": {"magnetic_order": "ferromagnetic", "kind_of_order_is_decided_in_this_method": false, "net_moment_μB_per_formula_unit": 0.78, "magnetisation_T": 0.12, "site_moments_μB": {"Ta": 0.12, "Co": 0.15}, "spin_polarisation_at_fermi_level_percent": 14, "with_spin_orbit": {"sizes_of_spin_moments_μB": {"Co": 0.15}, "net_spin_moment_μB_per_formula_unit": 0.74}, "without_it_on_the_same_k_points": {"sizes_of_spin_moments_μB": {"Co": 0.16}, "net_spin_moment_μB_per_formula_unit": 0.79}, "list_of_orders": [{"order": "parallel spins", "energy_meV_per_magnetic_atom": 0}, {"order": "no moments", "energy_meV_per_magnetic_atom": 2.8}]}, "structure": {"cell": {"a": 4.786, "c": 7.404}, "sites": [["Ta", "4f", "1/3", "2/3", 0.0607], ["Co", "6h", 0.8327, 0.6654, 0.25], ["P", "2a", 0, 0, 0]], "relaxed_in": "r²SCAN", "starting_structure": "a calculated one from the Alexandria database"}, "ground_state": {"method": "r²SCAN", "program": "dft", "energy_above_hull_meV_per_atom": 56}, "notes_on_the_results": {"notes": ["By their coarse meshes of k-points, the list's energies can be several meV off.", "The magnetic order is undecided, since the lowest states are too close to rank with confidence. One of them has no moments, and the values are for another. DFT often gives a metal weak moments that the real one lacks, so this one's may not be real.", "No state is clearly lower than this one, of those found from 12 collinear starts. The list's distances and energies, per Ta or Co atom, are from rougher runs with fewer k-points, on the structure relaxed from parallel spins. With the two compared states relaxed and with the full k-points, the best other state lies 2.0 meV per Ta or Co atom higher. One rougher run, whose opposed spins are slight within the atomic spheres, ended 0.1 meV per Ta or Co atom below parallel spins, and isn't counted among the other states."]}}